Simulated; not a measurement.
{"formula": "RbMoO2F3", "space_group": "Imma", "property": "band gap", "method": {"name": "HSE06, without phonons or spin–orbit coupling, but for the values that name the coupling", "program": "dft"}, "notes": ["HSE06's band edges were sought on its k-mesh, at points where the ground state's bands lie at or near their edges, and where its own levels pointed to a narrower gap. So a place that symmetry doesn't fix is usually taken from those bands, and is only rough.", "Coordinates of k are in the reciprocal axes of the conventional cell."], "values": {"band_gap_eV": 5.15, "gap_type": "indirect, but nearly direct", "valence_top_at": "zone-boundary point k = (0, 0, 1)", "conduction_bottom_at": "near k = (0, 0.42, 0)", "least_direct_gap_eV": 5.17, "least_direct_gap_at": "zone-boundary point k = (0, 0.5, 0.5)", "band_gap_with_spin_orbit_eV": 5.14}, "structure": {"cell": {"a": 5.518, "b": 6.337, "c": 13.496}, "sites": [["Rb", "4e", 0, 0.25, 0.6359], ["Mo", "4e", 0, 0.25, 0.1279], ["O", "8i", 0.2395, 0.25, 0.0493], ["F", "4c", 0.25, 0.25, 0.25], ["F", "8h", 0, 0.0428, 0.8377]], "relaxed_in": "r²SCAN", "starting_structure": "a calculated one from the Open Quantum Materials Database"}, "ground_state": {"method": "r²SCAN", "program": "dft", "energy_above_hull_meV_per_atom": 0, "band_gap_eV": 3.92, "magnetic_order": "none"}, "notes_on_the_results": {"notes": ["The gap with spin–orbit coupling is HSE06's, less the 0.01 eV that the coupling takes from the gap in r²SCAN on this structure."], "on_the_method": {"known_error": "In our tests on 35 oxides of early transition metals to which it gave over 4 eV, HSE06's gap was always wider than the measured one, mostly an edge of absorption, by 1.0 eV on average."}}, "run_times": {"this_property": ["HSE06 single point with band energies (14 atoms, 32 k-points, bands at 5 k-points): 13 s on 16 vCPUs (AMD EPYC).", "r²SCAN+SOC single point with band energies (14 atoms, 48 k-points, with a search for the band edges over many further k-points): 12 s on 16 vCPUs (AMD EPYC).", "Together these used 6.7 vCPU-minutes.", "Of these, the runs added for a study of the band edges with spin–orbit coupling (methods run: r²SCAN+SOC) used 3.2 vCPU-minutes.", "A calculation may also rest on runs that weren't added for it."]}}